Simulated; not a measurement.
{"formula": "Na3Cu(CO3)(PO4)", "space_group": "P2_1/m", "property": "effective masses", "method": {"name": "r²SCAN without spin–orbit coupling or phonons, as the bare bands' conductivity masses, averaged over each edge's carriers at 300 K", "program": "The DFT code and BoltzTraP2 26.3.1"}, "notes": ["A carrier's mass is the harmonic mean over directions.", "The distance to the next band is the least at one k-point, among the states within 0.1 eV of the edge.", "The moments are held in their order, which a real crystal may have lost at 300 K. Another order, even of nearly the same energy, can halve or double a heavy mass.", "Values are capped at 50 mₑ. A heavier mass is only rough, and the interpolation's noise can make it far too light.", "The remaining notes are on the crystal's structure and ground state.", "r²SCAN can choose the wrong magnetic order, or give one to a crystal that really has none."], "caution": "Some of these results are doubtful; see the notes after them.", "values": {"electron_mass_mₑ": 17, "electron_masses_by_direction_mₑ": {"along b": 9.4, "along c": 16, "along a": "over 50"}, "electron_density_of_states_mass_mₑ": 10, "effective_density_of_conduction_states_at_300_K_per_cm3": 8.5e+20, "distance_to_the_next_conduction_band_of_its_spin_eV": 0.08, "hole_mass_mₑ": 6.2, "hole_masses_by_direction_mₑ": {"along a": 2.6, "along b": 9.6, "along c": "over 50"}, "hole_density_of_states_mass_mₑ": 6.2, "effective_density_of_valence_states_at_300_K_per_cm3": 3.9e+20, "distance_to_the_next_valence_band_of_its_spin_eV": 0.03}, "structure": {"cell": {"a": 5.132, "b": 6.434, "c": 9.009, "beta": 91.37}, "sites": [["Na", "2e", 0.223, 0.25, 0.0902], ["Na", "4f", 0.2425, 0.4991, 0.7386], ["Cu", "2e", 0.7699, 0.25, 0.6437], ["C", "2e", 0.7161, 0.25, 0.941], ["P", "2e", 0.3185, 0.25, 0.4199], ["O", "2e", 0.185, 0.25, 0.5682], ["O", "2e", 0.484, 0.25, 0.8879], ["O", "2e", 0.6206, 0.25, 0.4441], ["O", "2e", 0.7637, 0.25, 0.0817], ["O", "2e", 0.9132, 0.25, 0.8523], ["O", "4f", 0.245, 0.0597, 0.3215]], "relaxed_in": "r²SCAN", "starting_structure": "a calculated one from the Materials Project"}, "ground_state": {"method": "r²SCAN", "program": "dft", "energy_above_hull_meV_per_atom": 0, "magnetic_order": "antiferromagnetic"}, "notes_on_the_results": {"notes": ["Electrons: 9.39 mₑ along b, 15.6 along c and 140 along a, with a harmonic mean of 16.9. Their density-of-states mass, with all bands and valleys, is 10.4 mₑ. At the edge's own wavevector, the next band of its spin lies 0.15 eV higher. Among the states within 0.1 eV of the edge, that vertical distance falls to about 0.08 eV.", "Holes: 2.63 mₑ along a, 9.56 along b and 370 along c, with a harmonic mean of 6.15. Their density-of-states mass, with all bands and valleys, is 6.25 mₑ. At the edge's own wavevector, the next band of its spin lies 0.05 eV lower. Among the states within 0.1 eV of the edge, that vertical distance falls to about 0.03 eV.", "The gap of these bands, 1.42 eV, is well under HSE06's, 4.08, but HSE06 can overstate the gaps of such compounds, so either may be the nearer.", "The magnetic cell is twice as large as the crystal's primitive cell. That folds the bands, so the next band can be the same one, brought from another wavevector.", "The remaining notes are on the crystal's structure and ground state.", "Learned potentials relaxed some other structures of this formula and put them higher, and DFT didn't calculate them, so one may still be lower.", "Without a U, the gap in r²SCAN of a compound with moments on an open d shell can be several times too narrow."], "on_the_method": {"known_error": "We have no test on magnets or on bands as narrow as its electrons' and holes', whose masses depend strongly on the functional, and whose real carriers often hop as small polarons."}}, "run_times": {"this_property": ["r²SCAN single point with band energies, 6 runs (52 atoms, 60 k-points, spin-polarised): from 93 s to 4.5 min (both of those: bands at 160 k-points) on 16 vCPUs, summing to 18 min.", "BoltzTraP2, band interpolation and Boltzmann transport (52 atoms, 12 bands, 305 irreducible k-points): 3 s on 4 vCPUs (AMD EPYC).", "Together these used 4.7 vCPU-hours."]}}